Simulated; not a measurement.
{"series": "H_S in monolayer MoS₂", "what_changes": "the biaxial strain", "about": "These values are gathered from the members' own records, and the series may have further members that aren't given here. A pair of members is compared in the methods that have both. The methods disagree on it if two put it in opposite orders, each by more than any stated margin, and it's otherwise too close to tell if one is within that margin. Signs are counted likewise. A percentage is null where the mean size is within the margin. Agreement between methods doesn't show that they're right.", "quantities": [{"quantity": "the neutral defect's formation energy, with every element from its own phase, in eV", "methods_and_checks": ["Plane-wave DFT, of single defects or pairs in free-standing monolayers, in cells of 72 to 252 sites at Γ, with no spin–orbit coupling. Each charge's lowest shape and spin was searched for, and charged cells are corrected to a lone defect. HSE06, r²SCAN+rVV10 and rev-vdW-DF2 are relaxed on their own lattices. The screened hybrid, whose exact exchange follows the sheet's screening, is a single point on HSE06's structure. X_Y is X on a site of Y, v a vacancy, ad an adatom and i an interstitial. The levels missed their lab check, by about 15% of the gap against 12 that were measured on substrates, and ordered those no better than chance. HSE06's type of doping was right in 24 of 26 cases. No formation energy was checked against a measurement."], "members": [{"member": "-2%", "HSE06": 2.29, "r²SCAN+rVV10": 2.35, "rev-vdW-DF2": 2.36}, {"member": "0%", "HSE06": 2.54, "r²SCAN+rVV10": 2.61, "rev-vdW-DF2": 2.61}, {"member": "+2%", "HSE06": 2.71, "r²SCAN+rVV10": 2.8, "rev-vdW-DF2": 2.81}, {"member": "+4%", "HSE06": 2.81, "r²SCAN+rVV10": 2.9, "rev-vdW-DF2": 2.92}], "agreement": {"margin": 0.1, "all methods": {"on_each_member's_sign": {"agree": 4, "disagree": 0}, "on_each_pair's_order": {"agree": 5, "disagree": 0, "too_close_to_tell": 1}}, "r²SCAN+rVV10 against HSE06": {"on_each_member's_sign": {"agree": 4, "disagree": 0}, "on_each_pair's_order": {"agree": 5, "disagree": 0, "too_close_to_tell": 1}, "mean_difference": 0.0775, "mean_absolute_difference_as_percent_of_the_mean_size": 3.0, "mean_absolute_difference_in_changes_between_members_as_percent_of_their_mean_size": 6.4}, "rev-vdW-DF2 against HSE06": {"on_each_member's_sign": {"agree": 4, "disagree": 0}, "on_each_pair's_order": {"agree": 5, "disagree": 0, "too_close_to_tell": 1}, "mean_difference": 0.0875, "mean_absolute_difference_as_percent_of_the_mean_size": 3.4, "mean_absolute_difference_in_changes_between_members_as_percent_of_their_mean_size": 8.7}}}, {"quantity": "the (+1/0) level, in eV above the middle of each method's own gap", "methods_and_checks": ["Plane-wave DFT, of single defects or pairs in free-standing monolayers, in cells of 72 to 252 sites at Γ, with no spin–orbit coupling. Each charge's lowest shape and spin was searched for, and charged cells are corrected to a lone defect. HSE06, r²SCAN+rVV10 and rev-vdW-DF2 are relaxed on their own lattices. The screened hybrid, whose exact exchange follows the sheet's screening, is a single point on HSE06's structure. X_Y is X on a site of Y, v a vacancy, ad an adatom and i an interstitial. The levels missed their lab check, by about 15% of the gap against 12 that were measured on substrates, and ordered those no better than chance. HSE06's type of doping was right in 24 of 26 cases. No formation energy was checked against a measurement."], "members": [{"member": "-2%", "note": "HSE06's gap is 2.50 eV.", "HSE06": -0.54, "screened hybrid": -0.51, "r²SCAN+rVV10": -0.5, "rev-vdW-DF2": -0.42}, {"member": "0%", "note": "HSE06's gap is 2.22 eV.", "HSE06": -0.45, "screened hybrid": -0.41, "r²SCAN+rVV10": -0.43, "rev-vdW-DF2": -0.39}, {"member": "+2%", "note": "HSE06's gap is 1.75 eV.", "HSE06": -0.48, "screened hybrid": -0.45, "r²SCAN+rVV10": -0.47, "rev-vdW-DF2": -0.38}, {"member": "+4%", "note": "HSE06's gap is 1.29 eV.", "HSE06": -0.55, "screened hybrid": -0.51, "r²SCAN+rVV10": -0.54, "rev-vdW-DF2": -0.42}], "agreement": {"margin": 0.1, "all methods": {"on_each_member's_sign": {"agree": 4, "disagree": 0}, "on_each_pair's_order": {"agree": 0, "disagree": 0, "too_close_to_tell": 6}}, "screened hybrid against HSE06": {"on_each_member's_sign": {"agree": 4, "disagree": 0}, "on_each_pair's_order": {"agree": 0, "disagree": 0, "too_close_to_tell": 6}, "mean_difference": 0.035, "mean_absolute_difference_as_percent_of_the_mean_size": 6.9, "mean_absolute_difference_in_changes_between_members_as_percent_of_their_mean_size": null}, "r²SCAN+rVV10 against HSE06": {"on_each_member's_sign": {"agree": 4, "disagree": 0}, "on_each_pair's_order": {"agree": 0, "disagree": 0, "too_close_to_tell": 6}, "mean_difference": 0.02, "mean_absolute_difference_as_percent_of_the_mean_size": 4.0, "mean_absolute_difference_in_changes_between_members_as_percent_of_their_mean_size": null}, "rev-vdW-DF2 against HSE06": {"on_each_member's_sign": {"agree": 4, "disagree": 0}, "on_each_pair's_order": {"agree": 0, "disagree": 0, "too_close_to_tell": 6}, "mean_difference": 0.103, "mean_absolute_difference_as_percent_of_the_mean_size": 20.3, "mean_absolute_difference_in_changes_between_members_as_percent_of_their_mean_size": null}}}, {"quantity": "the (0/-1) level, in eV above the middle of each method's own gap", "methods_and_checks": ["Plane-wave DFT, of single defects or pairs in free-standing monolayers, in cells of 72 to 252 sites at Γ, with no spin–orbit coupling. Each charge's lowest shape and spin was searched for, and charged cells are corrected to a lone defect. HSE06, r²SCAN+rVV10 and rev-vdW-DF2 are relaxed on their own lattices. The screened hybrid, whose exact exchange follows the sheet's screening, is a single point on HSE06's structure. X_Y is X on a site of Y, v a vacancy, ad an adatom and i an interstitial. The levels missed their lab check, by about 15% of the gap against 12 that were measured on substrates, and ordered those no better than chance. HSE06's type of doping was right in 24 of 26 cases. No formation energy was checked against a measurement."], "members": [{"member": "-2%", "note": "HSE06's gap is 2.50 eV.", "HSE06": 0.44, "screened hybrid": 0.49, "r²SCAN+rVV10": 0.51, "rev-vdW-DF2": 0.61}, {"member": "0%", "note": "HSE06's gap is 2.22 eV.", "HSE06": 0.51, "screened hybrid": 0.54, "r²SCAN+rVV10": 0.54, "rev-vdW-DF2": 0.62}, {"member": "+2%", "note": "HSE06's gap is 1.75 eV.", "HSE06": 0.5, "screened hybrid": 0.51, "r²SCAN+rVV10": 0.49, "rev-vdW-DF2": 0.58}, {"member": "+4%", "note": "HSE06's gap is 1.29 eV.", "HSE06": 0.44, "screened hybrid": 0.46, "r²SCAN+rVV10": 0.44, "rev-vdW-DF2": 0.54}], "agreement": {"margin": 0.1, "all methods": {"on_each_member's_sign": {"agree": 4, "disagree": 0}, "on_each_pair's_order": {"agree": 0, "disagree": 0, "too_close_to_tell": 6}}, "screened hybrid against HSE06": {"on_each_member's_sign": {"agree": 4, "disagree": 0}, "on_each_pair's_order": {"agree": 0, "disagree": 0, "too_close_to_tell": 6}, "mean_difference": 0.0275, "mean_absolute_difference_as_percent_of_the_mean_size": 5.8, "mean_absolute_difference_in_changes_between_members_as_percent_of_their_mean_size": null}, "r²SCAN+rVV10 against HSE06": {"on_each_member's_sign": {"agree": 4, "disagree": 0}, "on_each_pair's_order": {"agree": 0, "disagree": 0, "too_close_to_tell": 6}, "mean_difference": 0.0225, "mean_absolute_difference_as_percent_of_the_mean_size": 5.8, "mean_absolute_difference_in_changes_between_members_as_percent_of_their_mean_size": null}, "rev-vdW-DF2 against HSE06": {"on_each_member's_sign": {"agree": 4, "disagree": 0}, "on_each_pair's_order": {"agree": 0, "disagree": 0, "too_close_to_tell": 6}, "mean_difference": 0.115, "mean_absolute_difference_as_percent_of_the_mean_size": 24.3, "mean_absolute_difference_in_changes_between_members_as_percent_of_their_mean_size": null}}}]}